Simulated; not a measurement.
{"formula": "MgCd3S4", "space_group": "P-43m", "property": "point defect", "of": {"defect": "V on Mg's site"}, "method": {"name": "HSE06 supercell at one k-point, with the atoms held where r²SCAN+rVV10 left them after a search in PBEsol, and corrected for its size", "program": "VASP 6.6.1, with our DFT code for the band gap and the permittivities, and pydefect 0.10.1 for the correction", "known_error": "Twelve levels of V to Ni in five semiconductors, none an oxide or halide, lay 0.2 eV too near the valence band on average and up to 0.75."}, "notes": ["Charges from +3 to −3 were calculated, in a supercell of 48 atoms whose images lie 10.0 Å apart. There, at one mean-value k-point, away from Γ, VASP relaxed 36 defect structures with PBEsol, and then, with r²SCAN+rVV10, the best at each charge that the defect held. A relaxation stops, often at its first step in the second functional, once it is predicted to gain under 4 meV more in the first or 8 meV in the second, and that gain is counted. One that runs out of steps may have up to 50 meV left. The size correction (after Kumagai and Oba) uses a static permittivity of 8.1.", "Where V has a partly filled d or f shell, its levels are less sure, since its structures and spins come from semilocal functionals, and a hybrid too can misplace such a shell.", "Only the nearest neighbours are listed, so longer bonds may be left out.", "The remaining notes are on the crystal's structure and ground state.", "The gap in r²SCAN+rVV10 is typically 20 to 30% too narrow, by our tests."], "caution": "Some of these results are doubtful; see the notes after them.", "values": {"host_band_gap_eV": 2.7, "stable_charges": [1, 0], "transition_levels": [{"charges": "+1/0", "above_valence_band_eV": 2.0, "below_conduction_band_eV": 0.7}]}, "structure": {"cell": {"a": 5.798}, "sites": [["Mg", "1a", 0, 0, 0], ["Cd", "3c", 0, 0.5, 0.5], ["S", "4e", 0.2435, 0.2435, 0.2435]], "relaxed_in": "r²SCAN+rVV10", "starting_structure": "a calculated one from the Alexandria database"}, "ground_state": {"method": "r²SCAN+rVV10", "program": "our DFT code", "energy_above_hull_meV_per_atom": 17, "magnetic_order": "none"}, "notes_on_the_results": {"notes": ["VASP then ran HSE06 on six of the defect's structures and on the perfect cell, with the atoms held. Those are the states that were stable in r²SCAN or might become so, with any other spin that lay lowest in PBEsol but that neither of the two could hold, and the hybrid hasn't tested any other charge. The valence-band top is the perfect cell's highest level, moved by r²SCAN's step from its k-point to the true top, and the gap of 2.7 eV is HSE06's by our DFT code.", "As the Fermi level rises through the gap, the defect's charge goes from +1 to 0. (+1/0) lies 2.00 eV above the valence-band top and 0.70 eV below the conduction-band bottom. No negative state was found to be stable in the gap.", "Counting from the valence-band top, the study from r²SCAN+rVV10's energies, in the same gap, has (+2/+1) at 0.31 eV; (+1/0) at 2.14 eV.", "At a charge of +1, with two unpaired electrons and 92% of the atoms' spin on one V, it has 4 S at 2.33 Å, where Mg had 4 S at 2.45 Å. At a charge of 0, with three unpaired electrons and 94% of the atoms' spin on one V, it has 4 S at 2.42 Å, where Mg had 4 S at 2.45 Å.", "In HSE06 some of the charge is in a band at a charge of −2 and −3, so those are left out.", "HSE06 often makes so wide a gap too narrow, by a few tenths of an eV or, in the widest, by over 2 eV, so levels may lie further from one edge or both than is given, and one just inside the true gap may be missed."]}, "run_times": {"this_property": ["Our DFT code, r²SCAN single point, 2 runs (8 atoms): 6 s (54 k-points) and 8 s (256 k-points) on 4 vCPUs (AMD EPYC).", "Our DFT code, r²SCAN single point with band energies, 3 runs (8 atoms): from 7 s (54 k-points, bands at 2 k-points) to 9 s (54 k-points, bands at 19 k-points) on 4 vCPUs (AMD EPYC), summing to 24 s.", "Our DFT code, HSE06 single point (8 atoms, 54 k-points): 14 s on 16 vCPUs (AMD EPYC).", "Our DFT code, r²SCAN DFPT Γ-point phonons, permittivity and Born charges with their ground state (8 atoms, 5×5×5 k-mesh, further k-points of its own for the field's response): 25 s on 16 vCPUs (AMD EPYC).", "pydefect, finite-size charge corrections, 45 runs: 1 to 4 s each on 4 vCPUs, summing to 99 s.", "Its runs, timed or not, include those on the perfect crystal, and the semilocal search for the defect's structures."]}}